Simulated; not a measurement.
{"formula": "BaTi2O5", "space_group": "Pnma", "property": "point defect", "of": {"defect": "Ta on Ti's site", "site": ["Ti", "4c", 0.2662, 0.25, 0.8974]}, "method": {"name": "r²SCAN supercell at one k-point, searched from several starting structures in PBEsol, relaxed in VASP, given its energies by single points in our DFT code, corrected for its size, and set against HSE06's band edges", "program": "VASP 6.6.1 for the supercells' structures, with our DFT code for their energies, our DFT code for the band edges and the permittivity, and pydefect 0.10.1 for the correction", "known_error": "Twenty donors' levels were 0.15 eV from measured ones on average, but the seven deeper than 0.1 eV were 0.4 off and the worst 1.4; formation energies were 0.5 eV off for Schottky and Frenkel pairs, nearly all in halides, and a like calculation of neutral oxygen vacancies was 0.8 eV off. All those tests but the oxygen vacancies' had VASP's energies for the supercells, and not our DFT code's. The cells weren't relaxed again in our DFT code, which would usually change the energies only slightly. A capture's relaxation and emission peak are more sensitive to that."}, "notes": ["Charges from +1 to −1 were calculated, in a supercell of 96 atoms whose images lie 10.3 Å apart. There, at one mean-value k-point, away from Γ, VASP relaxed nine defect structures with PBEsol, and then, with r²SCAN, the best at each charge that the defect held. A relaxation stops, often at its first step in the second functional, once it is predicted to gain under 4 meV more in the first or 8 meV in the second, and that gain is counted. One that runs out of steps may have up to 50 meV left. The size correction (after Kumagai and Oba) uses a static permittivity of 15 to 25 by axis. Of two sites it is on the one that is lowest at a charge of +1, by 0.28 eV in PBEsol. Its other charges were started only there, and on another site its levels may differ.", "Only the nearest neighbours are listed, so longer bonds may be left out. In such a compound of Ti, HSE06's gap may be too wide as well as too narrow, and the levels' depths err with it. The edges' error also passes into the formation energies of charged states, and of those with a shallow or localised carrier.", "The remaining notes are on the crystal's structure and ground state.", "In a wide-gap oxide of Ti, V, Nb, Ta, Mo or W, the gap in r²SCAN is typically 0 to 15% below the measured edge of absorption, by our tests."], "caution": "Some of these results are doubtful; see the notes after them.", "values": {"host_band_gap_eV": 4.54, "stable_charges": [1, 0], "further_charges_may_be_stable": true, "transition_levels": [{"charges": "+1/0", "above_valence_band_eV": 4.05, "below_conduction_band_eV": 0.48, "kind": "electron localised at the defect"}], "formation_energy_with_fermi_level_at_valence_band_top_eV": {"+1": -3.43, "0": 0.62}, "formation_energy_with_fermi_level_in_mid_gap_eV": -1.16, "growth_for_these_energies": {"favours_the_defect": "most", "chemical_potentials_from_elements_at_0_K_eV": {"Ta": -1.72, "Ti": -2.37}, "in_equilibrium_with": ["solid Ba₄Ti₁₃O₃₀ from the Materials Project", "solid Ba₃Ti₂TaO₉ (structure by analogy)"]}, "unpaired_electrons": {"+1": 0, "0": 1}, "capture_of_a_carrier": {"charge_before": 0, "captures": "hole", "zero_phonon_line_eV": 4.05, "relaxation_energy_eV": 0.63, "mean_phonon_energy_meV": 81, "huang_rhys_factor": 7.8, "classical_barrier_to_nonradiative_capture_eV": 4.68, "emission_peak_if_radiative_eV": 3.43, "emission_width_at_300_K_eV": 0.55}}, "structure": {"cell": {"a": 10.304, "b": 3.919, "c": 10.913}, "sites": [["Ba", "4c", 0.05, 0.25, 0.177], ["Ti", "4c", 0.1468, 0.25, 0.5923], ["Ti", "4c", 0.2662, 0.25, 0.8974], ["O", "4c", 0.0996, 0.25, 0.9246], ["O", "4c", 0.1992, 0.25, 0.417], ["O", "4c", 0.2654, 0.25, 0.7201], ["O", "4c", 0.3258, 0.25, 0.0694], ["O", "4c", 0.4893, 0.25, 0.8508]], "relaxed_in": "r²SCAN", "starting_structure": "a calculated one from the Materials Project"}, "ground_state": {"method": "r²SCAN", "program": "our DFT code", "energy_above_hull_meV_per_atom": 1, "magnetic_order": "none"}, "notes_on_the_results": {"notes": ["Aligned by the mean electrostatic potential, HSE06's valence-band top lies 0.69 eV below r²SCAN's, and its conduction-band bottom 0.57 eV above r²SCAN's, whose gap is 3.28 eV with the supercell's settings. Unless it is said below, a deep level stays put while those edges move, so its depth changes by that edge's shift.", "The formation energies and levels are from single points in our DFT code with r²SCAN, at the same k-point, on the structures that VASP relaxed: the perfect cell's and the defect's at a charge of +1, and also as the trapped electron distorts it. The elements' energies are our DFT code's too, as the chemical potentials are. The structures, the spins, the orbitals that decide which states count and the relaxation that follows a capture are VASP's. So are r²SCAN's own gap and band edges above, and the energy by which the perfect crystal traps a carrier, which therefore compares only roughly with the energies here.", "At the level (+1/0) the electron is localised on a single Ti (one with 5 O neighbours). Its energy is taken from the orbital that it fills, in the distorted cell with that orbital empty, since r²SCAN would spread it out, and moves with the conduction-band bottom from r²SCAN to HSE06. It isn't known whether the defect can turn negative, since no starting structure put a second electron into the first one's distortion.", "At a charge of +1, it has 6 O at 1.84 to 2.19 Å, where Ti had 6 O at 1.74 to 2.35 Å. At a charge of 0 the defect has the localised electron. 58% of its orbital is on one Ti, with 16% in all on two more Ti nearby. The first Ti's 5 bonds to O, of 1.75 to 1.98 Å, lengthen by between 0.02 and 0.06 Å.", "These energies put the crystal 1 meV per atom above its competing phases of other formulas, which is within the functional's error, so it is taken as level with them, which narrows the chemical potentials' range or fixes them.", "At a charge of 0 the defect can capture a hole from the valence-band top, which frees 4.05 eV. The atoms then move, by 1.6 amu^½ Å in mass-weighted distance, and give 0.63 eV to phonons, so the emission peaks at 3.43 eV. Of that relaxation, 0.26 eV is the correction for the cell's size, mostly for the ions' polarisation beyond it. The motion and its forces are only those within the cell. By the forces that set off that motion, the phonons' mean energy is 81 meV, and so the Huang–Rhys factor is 7.8. That makes the band 0.53 eV wide at half its height in the cold, and 0.55 eV at 300 K. The two states' parabolas cross 4.7 eV up, which is the classical barrier to capture without light. Any error in HSE06's gap passes into these energies. Stiff modes rule the phonons' mean energy, so the Huang–Rhys factor is a lower bound. The hole is taken from its band's edge, though by this method it first traps itself in this crystal, by 0.64 eV, which would lower the zero-phonon line by as much. In our tests in GaN, this method's emission peaks were 0.15 to 0.9 eV too low.", "Where Ta has a partly filled d or f shell, its levels are less sure, since r²SCAN misplaces such a shell. At a charge of −1 the extra electrons spread widely from each of the search's usual starting structures that settled in PBEsol, whose conduction band lies too low. So four distorted starting structures were relaxed again at a k-point where that band lies 0.24 eV higher. None gave a settled structure with those electrons localised in the gap. A DX centre isn't ruled out.", "By this method an electron also traps itself in the perfect crystal, by perhaps 0.26 eV, so no more than the rest of its depth binds it to the defect.", "O₂ is taken as no richer than at 1000 K and 1 bar, and all else is at 0 K. With the Fermi level less than 3.43 eV above the valence-band top its energy is below zero, so it would form until it had pushed the Fermi level back."]}, "run_times": {"this_property": ["Our DFT code, r²SCAN single point, 4 runs: from 22 s (32 atoms, 24 k-points) to 67 s (96 atoms, 1 k-point, charged cell) on 4 vCPUs, summing to 3.2 min.", "Our DFT code, HSE06 single point with band energies (32 atoms, 12 k-points, bands at 1 k-point): 1.8 min on 16 vCPUs (AMD EPYC).", "Our DFT code, r²SCAN single point with band energies (32 atoms, 48 k-points, bands at 4 k-points): 11 s on 16 vCPUs (AMD EPYC).", "Our DFT code, r²SCAN single point with band energies (32 atoms, 48 k-points, bands at 13 k-points): 2.0 min on 4 vCPUs (Intel Xeon).", "Our DFT code, r²SCAN DFPT Γ-point phonons, permittivity and Born charges with their ground state (32 atoms, 24 k-points, further k-points of its own for the field's response): 1.7 min on 16 vCPUs (AMD EPYC).", "pydefect, finite-size charge corrections, 16 runs: 2 to 4 s each on 4 vCPUs (AMD EPYC), summing to 43 s.", "Its runs, timed or not, include those on the perfect crystal, and any on an element, but not those behind its hull of competing phases."]}}